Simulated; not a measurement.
{"material": "amorphous In₇₉Ga₂₁ oxide", "family": "amorphous oxide semiconductors", "design": {"base": "In", "second": "Ga", "second_percent": 21, "third": null, "third_percent": 0, "fourth": null, "fourth_percent": 0}, "nominal_atomic_percent": {"Ga": 8.4, "In": 31.6, "O": 60.0}, "method": "One cell of this glass, which learned potentials quenched from the melt and DFT then relaxed. One cell's values scatter about the glass's. Springs kept the hot anions from pairing. So fast a quench leaves more disorder than a real glass has, and the composition may really crystallise or unmix. VASP then calculated the cells in r²SCAN+rVV10 at one k-point, without spin. A cell counts as relaxed if no force is over 0.15 eV/Å. A learned potential proposes how the ions follow a strain or a field, and directions in which it slides are pinned. That can leave one cell's modulus a fifth too high. The moduli are Voigt's averages, an upper bound. Neighbours are counted within 1.32 times the cation's usual distance to its three nearest anions, and their means are over the cations. The mean bond length averages each kind of bond's median. The formation energy is from the elements' crystals and molecules, whose runs had their own cutoff and k-meshes, with no correction. The electrons' responses are plain r²SCAN's. The spectrum is of independent electrons on a finer mesh, with the empty bands raised by HSE06's shift. Tauc's line is fitted where α is 30,000 to 200,000 per cm, and no gap is given where it ends well below the cells' lowest transitions. The index is at 633 nm, from ε∞ in a finite field, with that spectrum's dispersion.", "check_against_measurements": {"summary": "Against measurements on dense films and bulk glasses of oxides and oxynitrides, this method's mean error, and its root-mean-square error in a change, were: density 1% low and 5% (45 cases); Young's modulus 18% low and 21% (29 cases); index 1% high and 3% (34 cases); dielectric constant κ 3% low and 37% (76 cases); Tauc gap 13% low and 23% (31 cases, and 1 with no value). Over amorphous materials of all sorts, they were 1% high and 2% for 50 bond lengths, and 1% high and 13% for 53 coordination numbers. No formation energy or thermal conductivity was compared.", "properties": {"density": {"bar": "met", "least_change_taken_as_resolved": "12%"}, "Young's modulus": {"bar": "missed, with an error in a change of 21% (23% among films), against a bar of 11% and 64% for predicting no change", "least_change_taken_as_resolved": "26%"}, "refractive index": {"bar": "missed, with an error in a change of 4.1% among films, against a bar of 3.5% and 19% for predicting no change", "least_change_taken_as_resolved": "7%"}, "dielectric constant κ": {"bar": "missed, with an error in a change of 37% (45% among films), against a bar of 15% and 90% for predicting no change", "least_change_taken_as_resolved": "57%"}, "mean bond length": {"bar": "missed, with an error in a change of 2.7% among films, against a bar of 2% and 22% for predicting no change", "least_change_taken_as_resolved": "4%"}, "mean coordination number": {"bar": "missed, with an error in a change of 13% (15% among films), against a bar of 10% and 69% for predicting no change", "least_change_taken_as_resolved": "17%"}}}, "atoms_in_the_cell": {"Ga": 8, "In": 32, "O": 60}, "density_g_per_cm3": 6.768, "youngs_modulus_gpa": 109.516, "mean_coordination": 5.45, "mean_bond_length_angstrom": 2.115, "formation_energy_ev_per_atom": -1.836, "static_dielectric_constant": 17.348, "bulk_modulus_gpa": 106.476, "shear_modulus_gpa": 41.216, "hse06_gap_between_levels_at_gamma_ev": 2.216, "failures": [], "structure_from_the_learned_potential": {"cubic_cell_side_angstrom": 10.874, "positions_angstrom": {"Ga": [[6.228, 9.828, 5.913], [1.959, 5.729, 0.02], [0.698, 8.746, 5.009], [3.768, 7.388, 5.861], [10.016, 6.332, 8.409], [10.111, 5.345, 1.5], [7.249, 6.233, 0.333], [4.642, 5.068, 1.921]], "In": [[0.424, 8.407, 0.442], [0.75, 0.138, 2.745], [6.834, 2.277, 5.789], [1.764, 7.801, 8.359], [9.307, 6.01, 5.035], [8.828, 8.371, 2.813], [3.44, 9.934, 3.916], [7.063, 9.129, 10.804], [6.311, 0.318, 2.779], [5.04, 1.496, 10.775], [2.24, 2.953, 1.458], [9.23, 0.7, 0.602], [5.891, 7.791, 3.295], [6.959, 7.055, 7.799], [1.933, 6.284, 3.485], [4.193, 2.232, 7.627], [3.565, 2.483, 4.345], [7.563, 3.488, 2.352], [9.97, 9.558, 8.1], [10.676, 3.311, 9.692], [7.472, 0.412, 8.309], [4.522, 9.583, 8.76], [9.001, 0.322, 4.627], [10.76, 3.15, 3.715], [1.802, 0.398, 10.151], [1.014, 0.994, 6.594], [3.566, 8.48, 0.989], [9.558, 3.41, 6.774], [5.984, 5.075, 5.153], [1.806, 4.462, 6.765], [7.491, 3.699, 9.409], [4.478, 5.022, 9.461]], "O": [[6.092, 10.842, 9.848], [8.857, 2.274, 10.2], [0.007, 7.136, 4.203], [5.44, 6.598, 6.304], [3.259, 1.179, 0.764], [2.22, 9.163, 10.162], [7.74, 7.215, 4.22], [5.519, 2.839, 9.314], [0.834, 5.978, 7.802], [7.878, 2.378, 7.61], [3.543, 0.595, 8.791], [1.863, 7.087, 1.299], [7.12, 7.616, 1.568], [1.662, 2.004, 3.279], [7.918, 4.343, 5.632], [0.474, 8.703, 6.817], [7.73, 7.338, 9.802], [3.244, 4.47, 0.413], [7.534, 1.859, 3.924], [8.908, 6.924, 7.023], [5.042, 9.497, 2.302], [5.06, 8.423, 10.409], [0.107, 10.426, 0.723], [0.48, 2.922, 7.761], [8.344, 4.748, 0.614], [0.22, 5.136, 10.719], [4.631, 0.774, 4.034], [10.845, 4.481, 5.433], [2.935, 5.667, 5.353], [0.903, 4.673, 2.42], [6.368, 9.085, 7.621], [2.468, 8.094, 4.588], [4.154, 6.776, 2.565], [7.236, 10.026, 4.361], [0.838, 2.133, 0.108], [5.844, 0.651, 6.754], [9.887, 7.211, 1.438], [8.687, 10.54, 6.717], [10.197, 9.66, 3.809], [2.229, 9.641, 2.244], [6.352, 5.234, 8.557], [2.972, 6.534, 9.612], [1.526, 10.574, 4.916], [3.443, 8.434, 7.363], [3.617, 3.856, 2.865], [4.934, 8.794, 5.003], [0.55, 0.185, 8.429], [10.24, 1.806, 5.42], [5.055, 3.292, 5.784], [9.293, 4.62, 8.612], [8.695, 10.217, 9.688], [6.15, 4.844, 3.112], [10.628, 7.874, 9.354], [9.255, 4.531, 3.045], [2.57, 2.31, 6.147], [9.882, 1.429, 2.6], [6.482, 1.939, 1.395], [5.68, 5.256, 0.383], [7.969, 10.172, 1.623], [3.23, 3.966, 8.212]]}}, "structure_relaxed_by_dft": {"cubic_cell_side_angstrom": 10.84, "positions_angstrom": {"Ga": [[6.263, 9.796, 5.922], [1.957, 5.708, 0.001], [0.708, 8.712, 4.973], [3.763, 7.374, 5.837], [9.968, 6.313, 8.423], [10.083, 5.329, 1.498], [7.257, 6.207, 0.345], [4.647, 5.05, 1.909]], "In": [[0.451, 8.391, 0.457], [0.753, 0.148, 2.729], [6.807, 2.275, 5.776], [1.745, 7.784, 8.321], [9.292, 5.989, 5.038], [8.809, 8.339, 2.812], [3.437, 9.921, 3.897], [7.037, 9.092, 10.773], [6.296, 0.326, 2.76], [5.012, 1.517, 10.759], [2.214, 2.962, 1.455], [9.198, 0.692, 0.594], [5.882, 7.801, 3.309], [6.934, 7.04, 7.787], [1.954, 6.23, 3.476], [4.177, 2.213, 7.588], [3.55, 2.507, 4.334], [7.579, 3.456, 2.347], [9.88, 9.497, 8.05], [10.623, 3.297, 9.664], [7.415, 0.44, 8.323], [4.473, 9.546, 8.757], [8.97, 0.314, 4.606], [10.729, 3.139, 3.716], [1.776, 0.404, 10.115], [1.025, 0.961, 6.599], [3.576, 8.435, 0.988], [9.533, 3.381, 6.753], [5.981, 5.074, 5.123], [1.798, 4.436, 6.755], [7.455, 3.69, 9.38], [4.471, 5.013, 9.416]], "O": [[6.028, 10.803, 9.845], [8.805, 2.249, 10.158], [0.019, 7.095, 4.177], [5.447, 6.605, 6.266], [3.226, 1.194, 0.763], [2.252, 9.144, 10.119], [7.718, 7.171, 4.218], [5.504, 2.815, 9.265], [0.819, 5.962, 7.769], [7.851, 2.369, 7.59], [3.475, 0.588, 8.727], [1.876, 7.05, 1.303], [7.103, 7.587, 1.577], [1.659, 2.002, 3.272], [7.902, 4.33, 5.624], [0.473, 8.712, 6.783], [7.758, 7.294, 9.77], [3.255, 4.446, 0.396], [7.507, 1.844, 3.917], [8.892, 6.952, 7.014], [5.034, 9.483, 2.272], [5.064, 8.342, 10.367], [0.11, 10.4, 0.715], [0.482, 2.893, 7.751], [8.352, 4.708, 0.616], [0.21, 5.136, 10.65], [4.618, 0.806, 3.989], [10.833, 4.46, 5.42], [2.936, 5.639, 5.352], [0.893, 4.646, 2.384], [6.332, 9.055, 7.642], [2.474, 8.061, 4.55], [4.17, 6.762, 2.559], [7.22, 9.96, 4.314], [0.805, 2.128, 0.128], [5.799, 0.657, 6.741], [9.864, 7.197, 1.429], [8.565, 10.479, 6.674], [10.178, 9.631, 3.786], [2.222, 9.606, 2.22], [6.328, 5.209, 8.495], [2.972, 6.525, 9.56], [1.541, 10.546, 4.894], [3.422, 8.418, 7.334], [3.543, 3.926, 2.891], [4.926, 8.804, 5.002], [0.49, 0.166, 8.422], [10.214, 1.776, 5.416], [5.034, 3.3, 5.764], [9.243, 4.597, 8.578], [8.641, 10.174, 9.657], [6.142, 4.782, 3.094], [10.607, 7.867, 9.338], [9.228, 4.536, 3.069], [2.552, 2.301, 6.125], [9.835, 1.445, 2.59], [6.468, 1.943, 1.382], [5.693, 5.212, 0.365], [7.95, 10.144, 1.62], [3.218, 3.946, 8.193]]}}, "run_times": ["melt and quench on the learned potential PET-MAD-S 1.6, 4 runs (100 atoms): 2,100 to 4,160 s each on 16 vCPUs (AMD EPYC, Intel Xeon).", "r²SCAN+rVV10 relaxation in VASP, 6 runs (100 atoms): 2,645 to 6,999 s each on 16 vCPUs (AMD EPYC, Intel Xeon).", "r²SCAN response to a field in VASP, 4 runs (100 atoms): 1,971 to 5,122 s each on 16 vCPUs (AMD EPYC).", "r²SCAN+rVV10 force constants in VASP, 4 runs (100 atoms): 1,336 to 2,499 s each on 16 vCPUs (AMD EPYC).", "r²SCAN+rVV10 elastic constants in VASP, 6 runs (100 atoms): 1,823 to 3,270 s each on 16 vCPUs (AMD EPYC, Intel Xeon).", "HSE06 levels in VASP, 4 runs (100 atoms): 212 to 392 s each on 16 vCPUs (AMD EPYC, Intel Xeon).", "r²SCAN optical spectrum in VASP, 4 runs (100 atoms): 1,193 to 2,923 s each on 16 vCPUs (AMD EPYC, Intel Xeon).", "melt and quench on the learned potential PET-MAD-S 1.6 (with VASP's single points, to correct its pressure), 2 runs (100 atoms): 2,698 to 4,990 s each on 16 vCPUs (AMD EPYC)."]}